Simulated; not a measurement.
{"title": "Diffusion of Sb through Ta₂AlC, by Al vacancies", "series": ["Guests in Ta₂AlC, on the Al site", "Sb in conducting carbides, on a metal's site"], "method": "Plane-wave PAW DFT in our DFT code, in a neutral periodic cell of the ideal crystal, of fixed size, at 0 K, with no zero-point energy or spin–orbit coupling. The learned potential PET-OMat-S 1.0 proposed starting structures, and gives none of the values. r²SCAN relaxed them with quicker settings: a 2×2×2 k-mesh, a smearing of 0.2 eV, coarser grids, larger cores for a host's late metals, and plane waves that fade out around 390 eV. r²SCAN's energies are single points at those structures, on a 6×6×5 mesh (interpolated from a coarser one) with that cutoff at 390 eV and a search for lower electronic and magnetic states, and are extrapolated from a smearing of 0.1 eV to none. PBEsol, RPBE and optB86b-vdW gave single points on the coarse mesh, with spin only where r²SCAN has moments and with those structures stretched to each one's own lattice, and take r²SCAN's correction for the mesh. Tantalum has 13 valence electrons.", "search": "The potential found 9 forms and tried 35 paths between them. r²SCAN then made 9 relaxations, screened the saddles that could matter by single points, and made 4 climbing-image elastic bands, from bent starts. No saddle's vibrations were calculated. The search allows one vacancy, within 6.1 Å of the guest, and at most one host atom on a wrong site, so it leaves out clusters of vacancies. This is diffusion through the perfect lattice, while in a real film grain boundaries are often much faster.", "definitions": "The migration barrier is the highest saddle of the lowest path found on which the guest can travel without end, over the defect's lowest form. The pair has to travel as a whole, so the vacancy must also get round the guest, or leave it and come back. A binding energy is positive where the two attract. The activation energies are the highest saddle over the lone guest on its site, with and without the cost of making the vacancy, and hold at low temperature while few guests are paired. But where a vacancy costs less than the binding energy, most guests on these sites are paired in equilibrium, so the one with equilibrium vacancies counts from the pair, and equals the migration barrier. Clusters aren't allowed for. A guest that prefers another sort of site has to pay that difference too. A removed host atom joins its own pure element (body-centred cubic Ta; face-centred cubic Al; diamond), so energies for different sites aren't for one equilibrium. A relaxation volume is by how much the defect would swell the crystal at a fixed shape (which the bulk modulus also assumes), and directions are on the conventional cell's three axes.", "known_errors": "Against measurements, the main method's activation energies with equilibrium vacancies, taken at a pure element's chemical potential or midway between the two and not at these records' narrower limits, were 51% off on average (2.25 eV, and at worst 101% too high, for Mo in MoSi₂) for 10 cases in TiC, ZrC, NbC, NiAl, MoSi₂, TiSi₂, CoSi₂ and TiN, and 9 were too high. That misses our mark for the values. The other functionals erred alike. The cell's size and the search's limits explain a part. The rest, which wasn't tested, is probably that real samples are off stoichiometry, and diffuse by clusters of defects or along boundaries. So diffusion in a real film may be many decades faster. The barrier wasn't checked apart from the other terms. In tests, a final mesh 1.6 times as dense moved 9 barriers by 0.01 eV on average (0.4% of their size, and 0.03 eV at most), and 21 vacancies' formation energies by 0.03 eV on average (1.4% of their size, and 0.13 eV at most). Cells of twice the size moved 14 barriers by 0.09 eV on average (3.0% of their size, and 0.39 eV at most), and 12 vacancies' formation energies by 0.07 eV on average (2.3% of their size, and 0.29 eV at most). VASP in our DFT code's place moved 7 barriers by 0.01 eV on average (0.3% of their size, and 0.02 eV at most), and 4 vacancies' formation energies by 0.01 eV on average (0.3% of their size, and 0.02 eV at most). The search can miss a lower path or form. Of 53 routes that a test searched again, twice as hard and with other potentials, 4 ended with a saddle or a resting form over 0.1 eV lower, and 2 with one that much higher, by up to 23% of the barrier. Binding energies are less sure in proportion. The denser mesh moved 7 of them by 0.03 eV on average (9% of their size, and 0.06 eV at most), and the larger cells moved 10 by 0.04 eV (10%, and 0.14 eV at most).", "host": {"name": "Ta₂AlC", "structure": "layered MAX phase", "space_group": "P6_3/mmc (194)", "r²SCAN lattice constants, Å": [3.076, 3.076, 13.93], "r²SCAN bulk modulus, GPa": 205, "supercell": "128 sites, at least 12.3 Å from their images", "formation energy, eV per atom": {"r²SCAN": -0.62, "PBEsol": -0.58, "RPBE": -0.56, "optB86b-vdW": -0.57}}, "values": {"migration barrier, eV": {"r²SCAN": 0.71, "PBEsol": 0.74, "RPBE": 0.7, "optB86b-vdW": 0.7}, "vacancy's formation energy, eV": {"against pure Al": {"r²SCAN": 2.94, "PBEsol": 3.01, "RPBE": 2.71, "optB86b-vdW": 2.92}}, "activation energy with equilibrium vacancies, eV": {"against pure Al": {"r²SCAN": 3.1, "PBEsol": 3.3, "RPBE": 2.96, "optB86b-vdW": 3.17}}, "binding energy of the lowest pair, eV": {"r²SCAN": 0.54, "PBEsol": 0.45, "RPBE": 0.45, "optB86b-vdW": 0.45}, "activation energy at a fixed concentration of vacancies, eV": {"r²SCAN": 0.16, "PBEsol": 0.29, "RPBE": 0.25, "optB86b-vdW": 0.26}, "r²SCAN binding energy of a pair 5.33 Å apart, partly with the quicker settings, eV": 0.2, "the path's highest hop that moves the guest": {"in which": "the guest moves 2.72 Å", "its top over the lowest pair, eV": {"r²SCAN": 0.5, "PBEsol": 0.56, "RPBE": 0.51, "optB86b-vdW": 0.53}}, "directions": "That barrier is for travel within the (0 0 1) plane or any equivalent. No way in all three dimensions was established. A vacancy that goes further than 6.1 Å from the guest wasn't tried, and might open more directions at that barrier.", "agreement": "r²SCAN, PBEsol, RPBE and optB86b-vdW put the migration barrier from 0.70 to 0.74 eV, a spread of 6% of r²SCAN's value."}, "rates": {"about": "Each is log₁₀ of a rate in s⁻¹, as ν exp(−E/kT) with that functional's energy. ν is 3.6 THz, the frequency in a sine-shaped well of the limiting hop's r²SCAN height, length and mass. That leaves out the entropy and the number of equivalent hops, which can add two or more decades, and an error of 0.1 eV is 0.75 decades at 400 °C.", "one pair's passages over the highest saddle": {"100 °C": {"r²SCAN": 3.0, "PBEsol": 2.6, "RPBE": 3.2, "optB86b-vdW": 3.1}, "400 °C": {"r²SCAN": 7.3, "PBEsol": 7.0, "RPBE": 7.3, "optB86b-vdW": 7.3}, "800 °C": {"r²SCAN": 9.2, "PBEsol": 9.1, "RPBE": 9.3, "optB86b-vdW": 9.3}}}, "the lowest form, in r²SCAN": {"form": "The guest is on a site of Al, 0.18 Å from its centre. Empty site: Al (2.9 Å from the guest).", "guest's nearest atoms' distances, Å": {"Ta": [2.8, 2.8, 2.86, 2.86, 2.95, 2.95], "Al": [3.08, 3.12, 3.25, 3.26, 3.36]}, "guest's moment, μB": 0.0, "relaxation volume, Å³": 2.7, "atoms around the guest (x y z from it, Å)": "Ta 1.48 0.73 -2.26; Ta 1.48 0.73 2.26; Ta -1.63 0.73 2.23; Ta -1.63 0.74 -2.23; Ta -0.09 -1.95 -2.21; Ta -0.09 -1.95 2.21; Al 3.08 -0.13 0.00; Al -1.62 2.67 0.00; Al -3.25 -0.17 0.00; Al 1.51 -2.89 0.00; Al -1.69 -2.90 0.00"}, "the highest saddle, in r²SCAN": {"on a hop in which": "an atom of Al moves 3.12 Å", "that atom's nearest atoms' distances, Å": {"Al": [2.52], "Ta": [2.69, 2.69, 2.96, 2.96, 2.99, 2.99], "Sb": [2.92]}, "guest's nearest atoms' distances, Å": {"Ta": [2.82, 2.82, 2.91, 2.91, 2.92, 2.92], "Al": [2.92, 3.19, 3.2, 3.32, 3.33]}, "guest's moment, μB": 0.0, "relaxation volume, Å³": 3.9, "atoms around the guest (x y z from it, Å)": "Ta 1.37 0.79 -2.34; Ta 1.37 0.79 2.34; Ta -1.71 0.80 -2.22; Ta -1.71 0.80 2.22; Ta -0.16 -1.88 -2.22; Ta -0.16 -1.88 2.22; Al 2.51 1.49 0.00; Al 1.50 -2.81 0.00; Al -1.69 2.72 0.00; Al -1.75 -2.82 0.00; Al -3.32 -0.09 0.00"}, "path": {"about": "Energies here are r²SCAN's with the quicker settings, over form A, which is the lowest with the final ones. These hops can be repeated without end, and each round advances the guest by 2.66 Å along [2 1 0] on average.", "forms": {"A": {"energy, eV": 0.0, "form": "The guest is on a site of Al, 0.18 Å from its centre. Empty site: Al (2.9 Å from the guest)."}, "B": {"energy, eV": 0.34, "form": "The guest is on a site of Al, 0.03 Å from its centre. Empty site: Al (5.3 Å from the guest)."}}, "hops": [{"from": "A", "to": "B", "in which": "an atom of Al moves 2.78 Å", "top, eV": 0.65}, {"from": "B", "to": "A", "in which": "an atom of Al moves 2.78 Å", "top, eV": 0.65}, {"from": "A", "to": "A", "in which": "an atom of Al moves 3.12 Å", "top, eV": 0.71}, {"from": "A", "to": "A", "in which": "the guest moves 2.72 Å", "top, eV": 0.49}]}, "run_times": ["r²SCAN relaxation of the perfect supercell, in our DFT code (128 atoms): 80 s on 16 vCPUs (AMD EPYC).", "r²SCAN single points at the full cutoff, on the fine mesh with a search for lower electronic states, and on the coarse mesh, in our DFT code, 2 runs (127 to 128 atoms): 468 to 488 s each on 32 vCPUs (AMD EPYC).", "single points in PBEsol, RPBE, optB86b-vdW, in our DFT code, 2 runs (127 to 128 atoms): 179 to 204 s each on 8 vCPUs (AMD EPYC, Intel Xeon).", "relaxations of a reference crystal or molecule in each functional, in our DFT code, 10 runs (1 to 8 atoms): 4 to 56 s each on 8 vCPUs (AMD EPYC, Intel Xeon).", "a search for forms and paths with the learned potential PET-OMat-S 1.0, which only proposes structures (127 atoms): 421 s on 8 vCPUs (AMD EPYC).", "a stretch of the search for the lowest path, which is many r²SCAN relaxations and elastic bands, in our DFT code (127 atoms): 113 s on one H100.", "r²SCAN single points at the full cutoff, on the fine mesh with a search for lower electronic states, and on the coarse mesh, in our DFT code, 6 runs (127 to 128 atoms): 30 to 36 s each on one H100.", "single points in PBEsol, RPBE, optB86b-vdW, in our DFT code, 2 runs (127 to 128 atoms): 10 to 39 s each on one H100.", "a search for single sites' forms with the learned potential PET-OMat-S 1.0, which only proposes structures, 2 runs (127 to 128 atoms): 71 to 206 s each on 4 vCPUs (AMD EPYC).", "r²SCAN relaxations of one site, in our DFT code, 2 runs (127 to 128 atoms): 134 to 257 s each on 8 vCPUs (AMD EPYC, AMD EPYC 9755)."]}